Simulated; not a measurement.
{"formula": "RbLu(SeO4)2", "space_group": "P-3", "property": "refractive index and optical absorption", "method": {"name": "r²SCAN by independent particles, moved to HSE06's gap, without excitons, local fields, phonons or spin–orbit coupling", "program": "dft", "known_error": "In our tests on 54 crystals with direct gaps over 1.2 eV, it missed the refractive index measured below the gap by 3% on average, while Abbe numbers were about a quarter too high, and absorption near the edge was often only half the measured."}, "notes": ["r²SCAN puts lutetium's filled 4f level too high, so it may form the valence top here or mix into it, where a real crystal's doesn't.", "The onsets share the error of HSE06's gap. In our tests on 19 crystals other than halides to which it gave over 6 eV, HSE06 missed the measured gap, mostly an edge of absorption, by 0.65 eV on average, and was usually too narrow.", "The remaining notes are on the crystal's structure and ground state.", "The gap in r²SCAN is typically 20 to 30% too narrow, by our tests."], "structure": {"cell": {"a": 5.331, "c": 8.469}, "sites": [["Rb", "1a", 0, 0, 0], ["Lu", "1b", 0, 0, 0.5], ["Se", "2d", "1/3", "2/3", 0.2732], ["O", "2d", "1/3", "2/3", 0.0827], ["O", "6g", 0.0713, 0.3546, 0.3412]], "relaxed_in": "r²SCAN", "starting_structure": "a guess, made by putting other elements into another crystal's structure, and relaxing or resizing it with learned potentials"}, "values": {"refractive_index_at_long_wavelengths": 1.63, "electronic_permittivity": 2.67, "refractive_index_at_589_nm": 1.65, "refractive_index_at_589_nm_by_polarisation": {"across c": 1.64, "along c": 1.67}, "birefringence_at_long_wavelengths": 0.02, "birefringence_at_589_nm": 0.02, "abbe_number": 55, "onset_of_direct_absorption_at_1_per_μm_eV": 6.73, "onset_above_band_gap_eV": 0.62, "onset_of_direct_absorption_at_10_per_μm_eV": 6.87, "direct_absorption_at_589_nm_per_μm": 0, "efficiency_of_an_ideal_solar_cell_0.5_μm_thick_by_direct_absorption_percent": 0.0}, "ground_state": {"method": "r²SCAN", "program": "dft", "energy_above_hull_meV_per_atom": 0, "magnetic_order": "none"}, "notes_on_the_results": {"notes": ["Every transition is moved up by 1.30 eV, which makes the least direct gap 6.12 eV, as in HSE06. That is also its band gap, to within 0.02 eV.", "The transition across r²SCAN's least direct gap, at Γ, is weak: its Kane energy 2|p|²/m is 0.01 eV, as a mean over polarisations (0.02 across c and 0.00 along c). That is summed over the 2 transitions within about 0.03 eV of the lowest. The first transition at that point whose mean Kane energy is 1 eV or more lies 0.64 eV higher.", "Direct absorption that is under 1 per μm, but can still matter in a thick piece, begins at the least direct gap of 6.12 eV.", "The polarisations' onsets lie close together: their spread, from where one reaches 1 per μm to where all do, is 0.02 eV.", "Up to 13 eV, the mean ε₂, smoothed by 0.1 eV, has peaks of 3.1 at 9.2 eV, 3.4 at 10.3 eV and 3.1 at 12.0 eV."]}, "run_times": {"this_property": ["HSE06 single point with band energies (12 atoms, 24 k-points, bands at 1 k-point): 12 s on 16 vCPUs (Intel Xeon).", "r²SCAN single point with independent-particle optics (12 atoms, 81 k-points, 105 bands, k·p interpolation between the k-points): 38 s on 4 vCPUs (Intel Xeon).", "r²SCAN single point with independent-particle optics (12 atoms, 81 k-points, 1 k-point for the optics, 31 empty bands): 15 s on 4 vCPUs (Intel Xeon).", "Together these used 6.7 vCPU-minutes."]}}